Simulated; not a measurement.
{"formula": "Bi12TiO20", "space_group": "I23", "property": "point defect", "of": {"defect": "Mn on Ti's site"}, "method": {"name": "r²SCAN supercell at one k-point, searched from several starting structures in PBEsol, corrected for its size, and set against HSE06's band edges", "program": "VASP 6.6.1, with our DFT code for the band edges and the permittivity, and pydefect 0.10.1 for the correction", "known_error": "Twenty-nine levels of Ti to Cu, nearly all in tetrahedral semiconductors, were 0.2 eV from measured ones on average, but both in gaps of over 3.5 eV were 0.8 too high; formation energies were 0.5 eV off for Schottky and Frenkel pairs, nearly all in halides, and a like calculation of neutral oxygen vacancies was 0.8 eV off."}, "notes": ["Where Mn has a partly filled d or f shell, its levels are less sure, since r²SCAN misplaces such a shell.", "The remaining notes are on the crystal's structure and ground state.", "With spin–orbit coupling a gap in r²SCAN is usually too narrow, so it needn't be nearer the real one than the gap without."], "caution": "Some of these results are doubtful; see the notes after them.", "values": {"host_band_gap_eV": 3.53, "stable_charges": [3, 2, 1, -2], "transition_levels": [{"charges": "+3/+2", "above_valence_band_eV": 0.47, "below_conduction_band_eV": 3.06}, {"charges": "+2/+1", "above_valence_band_eV": 0.81, "below_conduction_band_eV": 2.72}, {"charges": "+1/-2", "above_valence_band_eV": 2.28, "below_conduction_band_eV": 1.25}], "formation_energy_with_fermi_level_at_valence_band_top_eV": {"+3": -3.09, "+2": -2.62, "+1": -1.81, "0": 0.62, "-1": 2.91, "-2": 5.02}, "formation_energy_with_fermi_level_in_mid_gap_eV": -0.05, "growth_for_these_energies": {"favours_the_defect": "most", "chemical_potentials_from_elements_at_0_K_eV": {"Mn": -3.92, "Ti": -8.26}, "in_equilibrium_with": ["solid Bi₂O₃ from the Materials Project", "solid Bi₃Mn₃O₁₁ (structure by analogy)", "solid BiMn₂O₅ from the Materials Project"]}, "unpaired_electrons": {"+3": 0, "+2": 1, "+1": 2, "-2": 5}, "capture_of_a_carrier": {"charge_before": -2, "captures": "hole", "zero_phonon_line_eV": 2.11, "relaxation_energy_eV": null, "mean_phonon_energy_meV": null, "huang_rhys_factor": null, "classical_barrier_to_nonradiative_capture_eV": null, "emission_peak_if_radiative_eV": null, "emission_width_at_300_K_eV": null}}, "structure": {"cell": {"a": 10.216}, "sites": [["Bi", "24f", 0.0159, 0.1769, 0.3189], ["Ti", "2a", 0, 0, 0], ["O", "8c", 0.1932, 0.1932, 0.1932], ["O", "8c", 0.3967, 0.3967, 0.3967], ["O", "24f", 0.0125, 0.3667, 0.7479]], "relaxed_in": "r²SCAN", "starting_structure": "a calculated one from the Materials Project"}, "ground_state": {"method": "r²SCAN", "program": "our DFT code", "energy_above_hull_meV_per_atom": 0, "magnetic_order": "none"}, "notes_on_the_results": {"notes": ["Charges from +3 to −3 were calculated, in a supercell of 66 atoms whose images lie 10.2 Å apart. There, at one mean-value k-point, away from Γ, VASP relaxed 39 defect structures with PBEsol, and then, with r²SCAN, the best at each charge that the defect held. A relaxation stops, often at its first step in the second functional, once it is predicted to gain under 4 meV more in the first or 8 meV in the second, and that gain is counted. One that runs out of steps may have up to 50 meV left. The size correction (after Kumagai and Oba) uses a static permittivity of 42.", "Aligned by the mean electrostatic potential, HSE06's valence-band top lies 0.49 eV below r²SCAN's, and its conduction-band bottom 0.21 eV above r²SCAN's, whose gap is 2.83 eV with the supercell's settings. These values leave out spin–orbit coupling, which narrows the ground state's gap by 0.29 eV. Unless it is said below, a deep level stays put while those edges move, so its depth changes by that edge's shift.", "The level (+1/−2) takes more than one electron at once (negative U), and there the charge 0 lies 0.16 eV higher and −1 lies 0.17 eV higher.", "At a charge of +3, it has 4 O at 1.63 Å, where Ti had 4 O at 1.83 Å. At a charge of +2, with one unpaired electron and 89% of the atoms' spin on one Mn, it has 4 O at 1.66 Å, where Ti had 4 O at 1.83 Å. At a charge of +1, with two unpaired electrons and 88% of the atoms' spin on one Mn, it has 4 O at 1.70 Å, where Ti had 4 O at 1.83 Å. At a charge of −2, with five unpaired electrons and 94% of the atoms' spin on one Mn, it has 4 O at 2.06 Å, where Ti had 4 O at 1.83 Å.", "At a charge of −2 the defect can capture a hole from the valence-band top, which frees 2.11 eV. The energy that the atoms then give to phonons is uncertain, since before they move the captured carrier may lie partly in a band, so it isn't given, and nor is what follows from it. Any error in HSE06's gap passes into these energies. This capture is at the level (−1/−2), 2.11 eV above the valence-band top and 1.42 eV below the conduction-band bottom. That isn't among the levels above, since the state at a charge of −1 misses being stable by 0.17 eV where it comes nearest. In that state, with four unpaired electrons and 93% of the atoms' spin on one Mn, it has 4 O at 1.86 to 1.90 Å, where Ti had 4 O at 1.83 Å. Transitions within Mn's own d or f shells weren't calculated.", "With the Fermi level at the valence-band top, the formation energy is 11.74 eV at a charge of −3. By these runs that charge is never stable, and in a larger cell the defect may not keep it.", "O₂ is taken as no richer than at 1000 K and 1 bar, and all else is at 0 K. Elemental Mn is taken as antiferromagnetic, body-centred cubic δ-Mn. That came out below α-Mn, the real form at room temperature, in the collinear magnetic orders that we calculated. With the Fermi level less than 1.81 eV above the valence-band top, or less than 1.02 eV below the conduction-band bottom, its energy is below zero, so it would form until it had pushed the Fermi level back.", "The level (+3/+2) lies inside r²SCAN's own valence band, and would leave the gap if it moved with that edge to HSE06's. Only the nearest neighbours are listed, so longer bonds may be left out. In such a compound of Bi and Ti, HSE06's gap may be too wide as well as too narrow, and the levels' depths err with it. The edges' error also passes into the formation energies of charged states, and of those with a shallow or localised carrier.", "The remaining notes are on the crystal's structure and ground state.", "The ground state's band edges weren't searched for again with spin–orbit coupling, so its gap with that may be too wide.", "Without spin–orbit coupling, a wide gap in r²SCAN of an oxide of Bi is typically within about 10% of the measured edge of absorption."]}, "run_times": {"this_property": ["Our DFT code, r²SCAN single point (33 atoms, 5×5×5 k-mesh): 18 s on 16 vCPUs (AMD EPYC).", "Our DFT code, HSE06 single point with band energies (33 atoms, 3×3×3 k-mesh, bands at 2 k-points): 2.4 min on 16 vCPUs (AMD EPYC).", "Our DFT code, r²SCAN single point with band energies (33 atoms, 32 k-points, bands at 4 k-points): 29 s on 4 vCPUs (AMD EPYC).", "Our DFT code, r²SCAN DFPT Γ-point phonons, permittivity and Born charges with their ground state (33 atoms, 3×3×3 k-mesh, further k-points of its own for the field's response): 3.2 min on 16 vCPUs (AMD EPYC).", "pydefect, finite-size charge corrections, 43 runs: 2 to 3 s each on 4 vCPUs (AMD EPYC), summing to 1.8 min.", "Its runs, timed or not, include those on the perfect crystal, and any on an element, but not those behind its hull of competing phases."]}}